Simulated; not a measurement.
{"formula": "Cs2SrV4O12", "space_group": "P4/mmm", "property": "surface energy and band edges", "of": {"face": "(1 1 2)", "termination": "O, with half a plane of Cs2O4 at 1.52 Å, V at 1.62 Å, 2 O at 2.08 Å, O at 2.41 Å, O at 2.51 Å, SrV2 at 2.74 Å and O at 3.07 Å beneath it as cut"}, "method": {"name": "r²SCAN on a slab", "program": "dft"}, "notes": ["The cut isn't flat, but goes round some atoms.", "The cut breaks 17.1 Cs–O (3.22 to 3.38 Å) and 5.7 Sr–O (2.62 Å) bonds per nm², for the two new faces together.", "The slab is bare and stoichiometric. A learned potential (PET-OMat) chose its cut and starting positions, from which r²SCAN relaxed it, with its middle held.", "The remaining notes are on the crystal's structure and ground state.", "In a chromate or an alkali metal's vanadate, the gap in r²SCAN can be too wide, as four were by 15 to 23% in our tests."], "caution": "Some of these results are doubtful; see the notes after them.", "values": {"surface_energy_J_per_m2": null, "ionisation_energy_eV": null, "electron_affinity_eV": null}, "structure": {"cell": {"a": 7.922, "c": 5.612}, "sites": [["Cs", "2e", 0, 0.5, 0.5], ["Sr", "1b", 0, 0, 0.5], ["V", "4j", 0.2773, 0.2773, 0], ["O", "4n", 0.2371, 0.5, 0], ["O", "8r", 0.1938, 0.1938, 0.2402]], "relaxed_in": "r²SCAN", "starting_structure": "a measured one from the Crystallography Open Database", "slab": {"atoms": 133, "thickness_A": 17.6, "surface_cell": {"a": 11.2, "b": 12.53, "gamma": 90.0}}}, "ground_state": {"method": "r²SCAN", "program": "dft", "energy_above_hull_meV_per_atom": 0, "magnetic_order": "none"}, "notes_on_the_results": {"notes": ["More than 3.5 Å below the face, neighbouring atoms move 0.5 Å against each other as the slab relaxes, so it may no longer be a piece of this crystal. So its figures are unreliable, and none is given as a value."], "on_the_method": {"known_error": "None applies, since it gives no value."}}, "run_times": {"this_property": ["The learned potential PET-OMat, first guess at the structure, which DFT may not use (19 atoms): 13 s on 4 vCPUs (Intel Xeon).", "The learned potential PET-OMat, screening and relaxations of candidate slabs, 3 runs (at most 128 atoms): from 3.7 min (1 face) to 13 min (13 faces) on 16 vCPUs, summing to 21 min.", "r²SCAN relaxation in a fixed cell, 6 runs (cell with vacuum): from 23 s (76 atoms, 6 k-points, 6 steps) to 2.5 min (114 atoms, 6 k-points, 8 steps) on 16 vCPUs, summing to 9.7 min.", "r²SCAN single point, 9 runs: from 12 s (38 atoms, 30 k-points) to 74 s (114 atoms, 6 k-points, cell with vacuum) on 16 vCPUs, summing to 5.3 min.", "r²SCAN single point, 2 runs: 21 s (19 atoms, 40 k-points) and 40 s (38 atoms, 24 k-points) on 4 vCPUs (Intel Xeon).", "r²SCAN single point with band energies, 3 runs (cell with vacuum): from 2.2 min (114 atoms, 6 k-points, bands at 14 k-points) to 5.2 min (133 atoms, 4 k-points, bands at 12 k-points) on 16 vCPUs (Intel Xeon), summing to 10 min.", "r²SCAN single point with band energies, 2 runs (19 atoms, bands at 1 k-point): 8 s (16 k-points) and 9 s (36 k-points) on 4 vCPUs (Intel Xeon).", "HSE06 single point (19 atoms, 16 k-points): 12 s on 16 vCPUs (AMD EPYC).", "HSE06 single point, 2 runs (76 atoms, cell with vacuum): 77 s (4 k-points) and 1.8 min (2 k-points) on 16 vCPUs.", "Together these used 13 vCPU-hours.", "These runs were for 3 cuts of its faces together."]}}